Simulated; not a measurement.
{"formula": "Ru5Al6Ge", "space_group": "Immm", "property": "electric field gradients and quadrupole couplings", "method": {"name": "r²SCAN", "program": "dft", "known_error": "In our tests on 74 crystals, 83 quadrupole couplings of various elements lay typically 10% from the measured ones, and within 25% four times in five, though small ones can be far off."}, "notes": ["The gradients are for atoms at rest. Vzz is the tensor's principal value of largest size. A coupling is the size of eQVzz/h, for the isotope's tabulated quadrupole moment Q (Stone, IAEA, INDC(NDS)-0833, 2021). A site's number counts its element's sites in the structure's order."], "caution": "Some of these results are doubtful; see the notes after them.", "values": {"sites": {"Ru1": {"Vzz_1e21_V_per_m2": 10.6, "asymmetry": 0.01, "isotope": "101Ru", "quadrupole_coupling_size_MHz": 117, "highest_NQR_line_MHz": 35.2}, "Ru2": {"Vzz_1e21_V_per_m2": 4.33, "asymmetry": 0.6, "isotope": "101Ru", "quadrupole_coupling_size_MHz": 48.2, "highest_NQR_line_MHz": 13.6}, "Ru3": {"Vzz_1e21_V_per_m2": 2.3, "asymmetry": 0.19, "isotope": "101Ru", "quadrupole_coupling_size_MHz": 25.6, "highest_NQR_line_MHz": 7.61}, "Al1": {"Vzz_1e21_V_per_m2": 1.31, "asymmetry": 0.86, "Vzz_axis": "along a", "isotope": "27Al", "quadrupole_coupling_size_MHz": 4.65, "highest_NQR_line_MHz": 1.26}, "Al2": {"Vzz_1e21_V_per_m2": 1.77, "asymmetry": 0.28, "Vzz_axis": "along its bonds to Ge and Ru", "isotope": "27Al", "quadrupole_coupling_size_MHz": 6.29, "highest_NQR_line_MHz": 1.86}, "Ge": {"Vzz_1e21_V_per_m2": 7.5, "asymmetry": 0.16, "isotope": "73Ge", "quadrupole_coupling_size_MHz": 35.5, "highest_NQR_line_MHz": 5.91}}}, "structure": {"cell": {"a": 4.215, "b": 6.208, "c": 12.403}, "sites": [["Ru", "2a", 0, 0, 0], ["Ru", "4i", 0, 0, 0.3517], ["Ru", "4j", 0.5, 0, 0.1719], ["Al", "4h", 0, 0.2848, 0.5], ["Al", "8l", 0, 0.232, 0.1744], ["Ge", "2d", 0.5, 0, 0.5]], "relaxed_in": "r²SCAN", "starting_structure": "a calculated one from the Alexandria database"}, "ground_state": {"method": "r²SCAN", "program": "dft", "energy_above_hull_meV_per_atom": 62, "magnetic_order": "none"}, "notes_on_the_results": {"notes": ["By Löwdin's projections, Al1's p orbital along the axis of Vzz holds 0.64 electrons, and the two across it 0.71 each on average; Al2's p orbital along the axis of Vzz holds 0.65 electrons, and the two across it 0.73 each on average. These counts move charge from anions to cations, so they compare only between sites with like neighbours, and to about 0.03 electron. In our tests an imbalance of under 0.2 electron followed the gradient poorly.", "At Ru1, Ru2, Ru3 and Ge, a coarser mesh of k-points may change the gradient by up to a quarter, or by 0.04 × 10²¹ V/m² where it is small.", "Where the asymmetry is near 1, Vzz's sign and axis say little."]}, "run_times": {"this_property": ["r²SCAN single point with electric field gradients (12 atoms, 1,125 k-points): 11 s on 16 vCPUs (AMD EPYC).", "r²SCAN single point with electric field gradients (12 atoms, 540 k-points): 18 s on 4 vCPUs (AMD EPYC).", "r²SCAN single point (12 atoms, 540 k-points): 26 s on 4 vCPUs (AMD EPYC).", "Together these used 5.9 vCPU-minutes."]}}